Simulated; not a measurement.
{"formula": "CuAg4Au5", "space_group": "P4/mmm", "property": "plasma frequency and Fermi velocity", "method": {"name": "r²SCAN", "program": "The DFT code and BoltzTraP2 26.3.1", "known_error": "In our tests on 28 metals, its plasma frequencies missed the measured ones by 13% in the median and were mostly too high, most of all in the magnets Fe and FeSn, at 1.7 and 2.6 times the measured."}, "notes": ["BoltzTraP2 interpolated the bands from 14490 irreducible k-points. The sums over the Fermi surface are at 300 K, without spin–orbit coupling. The plasma frequency is Drude's, unscreened. All electrons are taken to have one mean free path λ, which isn't calculated. Correlations that make electrons heavier are left out."], "values": {"plasma_frequency_eV": 8.26, "rms_fermi_velocity_1e5_m_per_s": 12.9, "resistivity_times_mean_free_path_1e-16_ohm_m2": 9.54, "lowest_plasma_frequency_eV": 7.63, "highest_plasma_frequency_eV": 8.56, "resistivity_times_mean_free_path_along_best_axis_1e-16_ohm_m2": 8.7, "resistivity_times_mean_free_path_along_worst_axis_1e-16_ohm_m2": 11.8}, "structure": {"cell": {"a": 2.888, "c": 20.134}, "sites": [["Cu", "1a", 0, 0, 0], ["Ag", "2g", 0, 0, 0.19], ["Ag", "2g", 0, 0, 0.3967], ["Au", "1d", 0.5, 0.5, 0.5], ["Au", "2h", 0.5, 0.5, 0.086], ["Au", "2h", 0.5, 0.5, 0.2933]], "relaxed_in": "r²SCAN", "starting_structure": "a calculated one from the Alexandria database"}, "ground_state": {"method": "r²SCAN", "program": "dft", "energy_above_hull_meV_per_atom": 0, "magnetic_order": "none"}, "notes_on_the_results": {"notes": ["The plasma frequency is 8.56 eV in the ab plane and 7.63 along c, with a root mean square of 8.26. On their own k-mesh, these sums have 0.26 states per eV and atom at the Fermi level.", "The resistivity times λ is 8.70 × 10⁻¹⁶ Ω m² in the ab plane and 11.8 along c, with a harmonic mean of 9.54."]}, "run_times": {"this_property": ["r²SCAN single point with band energies (10 atoms, 256 k-points, bands at 70 k-points): 24 s on 4 vCPUs (AMD EPYC).", "r²SCAN single point with band energies, 41 runs (10 atoms, 256 k-points): from 13 s (bands at 155 k-points) to 30 s (bands at 660 k-points) on 16 vCPUs (AMD EPYC), summing to 15 min.", "BoltzTraP2, band interpolation and Boltzmann transport, 5 runs (10 atoms, 10 bands): from 11 s (155 irreducible k-points) to 49 s (2,091 irreducible k-points) on 4 vCPUs (AMD EPYC), summing to 2.0 min.", "BoltzTraP2, band interpolation and Boltzmann transport, 2 runs (10 atoms, 10 bands): 2.8 min (5,280 irreducible k-points) and 24 min (14,490 irreducible k-points) on 32 vCPUs (AMD EPYC).", "Together these used 19 vCPU-hours."]}}